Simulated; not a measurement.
{"formula": "ZnCo2O4", "space_group": "Fd-3m", "property": "phonon spectrum", "method": {"name": "harmonic phonons by finite displacements in r²SCAN+U", "program": "The DFT code for the forces and phonopy 4.13 for the interpolation, with our own scripts for the force constants and sums", "known_error": "In our tests of r²SCAN on insulators without moments, the highest optical frequency at Γ, without any longitudinal shift, was typically 1.3% from the measured one (91 crystals) and the entropy at 298 K 1.2% (62), with nine in ten within about 6 and 4%, but one soft polar mode was 30% too low."}, "notes": ["The force constants are from frozen waves at 4 distinct wavevectors, on a superlattice that is at least 11 Å across.", "Its magnetic state has less symmetry than its space group, as has any distortion that comes with it, which can split modes, and where it makes two kinds of one named point, the softer is listed.", "The LO–TO splitting is from Born charges and ε∞ found by perturbation theory with r²SCAN+U.", "The sums over the modes are given whether or not the crystal survives to each temperature, and leave out anharmonicity and thermal expansion.", "An instability between the calculated wavevectors could be missed, as could a weak one to a uniform strain.", "The Debye temperature is that of a Debye spectrum with the same mean frequency, and can lie far from the usual one, which rests on the sound waves.", "The dispersion's lines are in the reciprocal axes of the conventional cell, and run from Γ up to the wave that doubles the primitive cell. A point with * is interpolated, which is least sure for the lowest branches, and can make a real mode imaginary. At ζ = 0 the longitudinal modes have their shift for that direction.", "The remaining notes are on the crystal's structure and ground state.", "In a compound of low-spin Fe, Co or Ni without moments, the gap in r²SCAN+U can be too wide as well as too narrow."], "structure": {"origin_choice": 2, "cell": {"a": 8.068}, "sites": [["Zn", "8a", 0.125, 0.125, 0.125], ["Co", "16d", 0.5, 0.5, 0.5], ["O", "32e", 0.2638, 0.2638, 0.2638]], "relaxed_in": "r²SCAN+U (U = 2.3 eV on Co)", "starting_structure": "a guess, made by putting other elements into another crystal's structure, and relaxing or resizing it with learned potentials"}, "values": {"has_imaginary_modes": false, "highest_frequency_cm-1": 736, "optical_frequencies_at_gamma_cm-1": [186, 186, 186, 203, 203, 203, 247, 247, 247, 374, 374, 396, 396, 396, 476, 476, 476, 485, 509, 509, 539, 539, 540, 540, 540, 541, 541, 541, 581, 581, 581, 642, 642, 642, 678, 678, 678, 706, 730], "frequencies_at_zone_boundary_cm-1": {"L": [112, 112, 147, 147, 177, 205, 208, 208, 225, 265, 286, 286, 313, 318, 318, 387, 387, 446, 499, 499, 503, 514, 514, 519, 523, 523, 555, 555, 569, 569, 580, 580, 600, 607, 642, 642, 652, 652, 669, 687, 709, 736], "X": [144, 144, 156, 156, 194, 194, 200, 200, 282, 282, 292, 292, 306, 306, 311, 311, 407, 407, 506, 506, 513, 513, 522, 522, 523, 523, 550, 550, 565, 565, 603, 603, 613, 613, 616, 616, 661, 661, 685, 685, 699, 699]}, "dispersion_cm-1": {"(ζ, 0, 0)": {"ζ = 0": [0, 0, 0, 186, 186, 186, 203, 203, 213, 247, 247, 247, 374, 374, 396, 396, 401, 476, 476, 476, 485, 509, 509, 539, 539, 540, 540, 540, 541, 541, 541, 581, 581, 633, 643, 643, 643, 678, 678, 706, 724, 730], "ζ = 1/2*": [88, 89, 142, 171, 171, 186, 213, 213, 213, 252, 253, 268, 353, 356, 360, 361, 397, 448, 491, 493, 493, 507, 515, 522, 531, 538, 542, 544, 564, 564, 577, 577, 581, 626, 635, 636, 662, 670, 671, 696, 706, 727], "ζ = 1": [144, 144, 156, 156, 194, 194, 200, 200, 282, 282, 292, 292, 306, 306, 311, 311, 407, 407, 506, 506, 513, 513, 522, 522, 523, 523, 550, 550, 565, 565, 603, 603, 613, 613, 616, 616, 661, 661, 685, 685, 699, 699]}, "(ζ, ζ, 0)": {"ζ = 0": [0, 0, 0, 186, 186, 186, 203, 203, 213, 247, 247, 247, 374, 374, 396, 396, 401, 476, 476, 476, 485, 509, 509, 539, 539, 540, 540, 540, 541, 541, 541, 581, 581, 633, 643, 643, 643, 678, 678, 706, 724, 730], "ζ = 1/2*": [101, 124, 163, 165, 181, 189, 202, 223, 230, 249, 252, 292, 297, 351, 366, 368, 371, 431, 496, 500, 501, 513, 513, 520, 526, 531, 547, 551, 567, 572, 585, 585, 587, 626, 635, 644, 645, 646, 673, 695, 705, 726], "ζ = 1": [144, 144, 156, 156, 194, 194, 200, 200, 282, 282, 292, 292, 306, 306, 311, 311, 407, 407, 506, 506, 513, 513, 522, 522, 523, 523, 550, 550, 565, 565, 603, 603, 613, 613, 616, 616, 661, 661, 685, 685, 699, 699]}, "(ζ, ζ, ζ)": {"ζ = 0": [0, 0, 0, 186, 186, 186, 203, 203, 213, 247, 247, 247, 374, 374, 396, 396, 401, 476, 476, 476, 485, 509, 509, 539, 539, 540, 540, 540, 541, 541, 541, 581, 581, 633, 643, 643, 643, 678, 678, 706, 724, 730], "ζ = 1/4*": [65, 66, 135, 172, 173, 184, 207, 208, 225, 236, 260, 261, 353, 353, 373, 388, 388, 461, 487, 489, 489, 511, 511, 525, 526, 532, 547, 548, 563, 564, 566, 575, 576, 628, 641, 641, 656, 668, 668, 697, 715, 734], "ζ = 1/2": [112, 112, 147, 147, 177, 205, 208, 208, 225, 265, 286, 286, 313, 318, 318, 387, 387, 446, 499, 499, 503, 514, 514, 519, 523, 523, 555, 555, 569, 569, 580, 580, 600, 607, 642, 642, 652, 652, 669, 687, 709, 736]}}, "density_of_states": {"bin_width_cm-1": 40, "percent_of_modes": [0, 1, 2, 5, 6, 7, 6, 4, 5, 5, 2, 1, 12, 12, 10, 8, 7, 6, 2]}, "mean_frequency_cm-1": 444, "mean_frequency_by_element_cm-1": {"Zn": 201, "Co": 360, "O": 547}, "debye_temperature_of_the_mean_frequency_K": 852, "widest_gap_cm-1": 0, "zero_point_energy_meV_per_atom": 82.6, "vibrational_free_energy_meV_per_atom": {"50 K": 83, "100 K": 82, "200 K": 77, "298 K": 66, "600 K": 0, "1000 K": -141}, "vibrational_entropy_J_per_K_mol_atoms": {"50 K": 0.4, "100 K": 2.3, "200 K": 7.8, "298 K": 13.6, "600 K": 27.7, "1000 K": 39.6}, "isochoric_heat_capacity_J_per_K_mol_atoms": {"50 K": 1.2, "100 K": 4.7, "200 K": 12.0, "298 K": 17.0, "600 K": 22.4, "1000 K": 24.0}, "isochoric_specific_heat_at_298_K_J_per_g_K": 0.48, "mean_on_site_force_constant_N_per_m": {"Zn": 189, "Co": 523, "O": 298}, "rms_displacement_along_one_axis_at_298_K_Å": {"Zn": 0.065, "Co": 0.049, "O": 0.061}, "rms_displacement_along_one_axis_at_0_K_Å": {"Zn": 0.038, "Co": 0.032, "O": 0.047}}, "measured": ["Measured on ZnCo2O4 (spinel, Fd-3m): highest zone-centre phonon 686.31 cm⁻¹ (A1g, highest Raman mode, cation-disordered electrodeposited film, Raman spectroscopy)."], "ground_state": {"method": "r²SCAN+U", "program": "dft", "energy_above_hull_meV_per_atom": 0, "magnetic_order": "none"}, "notes_on_the_results": {"notes": ["The optical frequencies at Γ are without the shift of the longitudinal modes, which takes none above the highest.", "The zone's boundary is listed only where a wave doubles the cell. The softest mode there has 45% of its kinetic energy on Co, 30% on Zn and 25% on O, and moves the atoms mostly across the wavevector.", "The spectrum has no gap wider than 6 cm⁻¹.", "The remaining notes are on the crystal's structure and ground state.", "The crystal's relaxation began in space group I4_1/amd with 14 atoms in the primitive cell, and ended within 0.03 Å of the higher symmetry of space group Fd-3m."]}, "run_times": {"this_property": ["r²SCAN+U single point, 11 runs (14 atoms, 128 k-points): 9 to 26 s each on 4 vCPUs (AMD EPYC), summing to 4.0 min.", "r²SCAN+U single point, 24 runs (28 atoms, 64 k-points): 13 to 23 s each on 16 vCPUs (AMD EPYC), summing to 7.0 min.", "r²SCAN+U DFPT permittivity and Born charges with their ground state (14 atoms, 5×5×5 k-mesh, further k-points of its own for the field's response): 14 s on 16 vCPUs (AMD EPYC).", "phonopy, phonon spectrum and thermal properties from given force constants (14 atoms): 6 s on 4 vCPUs (AMD EPYC).", "phonopy, phonon density of states from given force constants (14 atoms): 4 s on 4 vCPUs (AMD EPYC).", "phonopy, phonon dispersion from given force constants (14 atoms): 1 s on 4 vCPUs (AMD EPYC).", "Together these used 2.2 vCPU-hours."]}}